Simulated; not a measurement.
{"formula": "Li14Mn2S9", "space_group": "P-3", "property": "relaxed structure and formation energy", "method": {"name": "r²SCAN", "program": "dft", "known_error": "On compounds other than oxides and halides in our tests, it missed measured formation enthalpies by 0.06 eV per atom and volumes by 1.6% on average. Its competing phases and elements may have used any of our builds. Put on one zero, their energies agreed within 0.13 meV per atom in nine of ten, but about one magnetic run in fifty ended in another state."}, "notes": ["A learned potential took the relaxation's first steps, and DFT finished it. No distortion of lower symmetry was looked for, except any that an order of spins or orbitals brings, so the crystal may be unstable against one.", "The hull is built from a list of measured and predicted phases of these elements, in the same method. Most of those were relaxed by a learned potential and then loosely by DFT, which in a few left the potential's cell as it was.", "In our tests the cohesive energies of 22 transition metals missed by 0.4 eV per atom on average, and a compound carries its elements' errors in proportion.", "A label such as Li1 counts that element's sites, in the structure's order.", "The formation energy is relative to bcc Li, antiferromagnetic δ-Mn (lower in r²SCAN than its usual form) and orthorhombic S₈.", "Our list of phases has no other structure of this formula, so none was compared.", "The relaxed crystal is itself among the listed phases, one from the Materials Project.", "Its gap is called direct or indirect in the zone of the magnetic cell, which is twice as large as the crystal's primitive cell and folds its bands.", "r²SCAN can choose the wrong magnetic order, or give one to a crystal that really has none."], "caution": "Some of these results are doubtful; see the notes after them.", "values": {"formation_energy_eV_per_atom": -1.434, "energy_above_hull_meV_per_atom": 15, "cohesive_energy_eV_per_atom": 3.64, "band_gap_eV": 2.86, "gap_is_direct": false, "least_direct_gap_eV": 2.95, "density_g_per_cm3": 1.94, "volume_Å3_per_atom": 16.95, "magnetic_order": "antiferromagnetic", "kind_of_order_is_decided_in_this_method": true, "net_moment_μB_per_formula_unit": 0.0, "dimensions_of_bonding": 3, "is_polar": false, "nearest_neighbours_Å": {"Mn–S": 2.39, "Li–S": 2.41}, "neighbours": {"Li1": "4 S (3 at 2.45 and 1 at 2.48 Å) [LiS₄ tetrahedron]", "Li2": "4 S at 2.44 to 2.57 Å, 4 Li (1 at 2.85, 1 at 2.92 and 2 at 2.95 Å) and 1 Mn at 2.96 Å [LiS₄ tetrahedron, angles 101 to 121°]", "Li3": "4 S at 2.41 to 2.52 Å, 2 Li at 2.87 and 2.89 Å and 1 Mn at 2.95 Å [LiS₄ tetrahedron, angles 102 to 126°]", "Mn": "4 S at 2.39 Å and 6 Li (3 at 2.95 and 3 at 2.96 Å) [MnS₄ tetrahedron]", "S1": "8 Li (2 at 2.48 and 6 at 2.52 Å)", "S2 and S3": "1 Mn at 2.39 Å and 6 Li at 2.41 to 2.57 Å"}, "lowest_mixture_of_other_formulas": [{"formula": "Li2S", "space_group": "Fm-3m", "share_of_atoms": 0.84, "formation_energy_eV_per_atom": -1.511, "structure_is_from": "the Materials Project"}, {"formula": "MnS", "space_group": "F-43m", "share_of_atoms": 0.16, "formation_energy_eV_per_atom": -1.12, "structure_is_from": "the Materials Project"}], "energy_above_that_mixture_meV_per_atom": 15}, "structure": {"cell": {"a": 7.04, "c": 9.873}, "sites": [["Li", "2c", 0, 0, 0.2511], ["Li", "6g", 0.0229, 0.3467, 0.0891], ["Li", "6g", 0.0386, 0.6773, 0.4111], ["Mn", "2d", "1/3", "2/3", 0.7441], ["S", "1a", 0, 0, 0], ["S", "2d", "1/3", "2/3", 0.986], ["S", "6g", 0.0258, 0.6883, 0.6616]], "relaxed_in": "r²SCAN", "before_relaxation": {"source": "a calculated one from the Materials Project", "space_group": "P-3", "cell": {"a": 7.029, "c": 9.844}, "sites": [["Li", "2c", 0, 0, 0.2528], ["Li", "6g", 0.0218, 0.3451, 0.0883], ["Li", "6g", 0.0382, 0.6768, 0.4102], ["Mn", "2d", "1/3", "2/3", 0.7441], ["S", "1a", 0, 0, 0], ["S", "2d", "1/3", "2/3", 0.9866], ["S", "6g", 0.0257, 0.6884, 0.6615]]}}, "notes_on_the_results": {"notes": ["Through its 4 S, Li1 shares edges with 6 Li, and corners with 10 Li (Li–S–Li 110 to 180°) and 3 Mn. Through its 4 S, Li2 shares edges with 4 Li and 1 Mn, and corners with 14 Li (Li–S–Li 102 to 180°) and 1 Mn. Through its 4 S, Li3 shares edges with 4 Li and 1 Mn, and corners with 12 Li (Li–S–Li 97 to 173°) and 2 Mn. Through its 4 S, Mn shares edges with 6 Li, and corners with 12 Li.", "The MnS in the mixture lies 45 meV per atom below its usual form, which is in space group Fm-3m (COD 9008675).", "Without a U, the gap in r²SCAN of a compound with moments on an open d shell can be several times too narrow."]}, "run_times": {"relaxation_and_ground_state": ["The learned potential PET-OMat, first guess at the structure, which DFT may not use (25 atoms): 8 s on 4 vCPUs (AMD EPYC).", "r²SCAN single point, 3 runs (25 atoms, 24 k-points, spin-polarised): from 7 s to 28 s (light settings) on 4 vCPUs, summing to 59 s.", "r²SCAN single point, 9 runs (spin-polarised): from 9 s (50 atoms, 12 k-points, light settings) to 24 s (50 atoms, 72 k-points) on 16 vCPUs, summing to 2.2 min.", "r²SCAN relaxation (25 atoms, 24 k-points, spin-polarised, 5 steps): 10 s on 16 vCPUs (Intel Xeon).", "r²SCAN single point with band energies, 2 runs (50 atoms, 72 k-points, spin-polarised): 64 s (bands at 82 k-points) and 68 s (bands at 81 k-points) on 16 vCPUs (AMD EPYC).", "Together these used 78 vCPU-minutes."]}}